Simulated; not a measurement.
{"formula": "Sr2LaPtO6", "space_group": "P2_1/c", "property": "dielectric response", "method": {"name": "PBEsol+U (U = 2.5 eV on Pt) perturbation theory, at 0 K", "program": "dft", "known_error": "In our tests of PBEsol on magnetic insulators, nearly all with a U, the electronic permittivity was typically 17% above the measured one (17 crystals, whose mean errors ran from 5 to 40%), and the static one typically 15% off, mostly too high, and at worst by about 43% (19, many measured at room temperature), but no tested crystal had a moment on a 4d or 5d metal."}, "notes": ["HSE06, or a U, can also open a gap in a crystal that is really a metal, and an insulator's response then doesn't apply to it.", "The remaining notes are on the crystal's structure and ground state.", "Without a U, r²SCAN can turn an insulating oxide or halide with moments into a metal.", "The magnetic orders were compared without spin–orbit coupling, which is strong on Pt, and can change which is lowest.", "r²SCAN can give a metal moments that are too large, or that the real one lacks, and can choose the wrong order."], "caution": "Some of these results are doubtful; see the notes after them.", "structure": {"cell": {"a": 5.9, "b": 6.006, "c": 10.135, "beta": 124.49}, "sites": [["Sr", "4e", 0.2683, 0.0459, 0.7514], ["La", "2a", 0, 0, 0], ["Pt", "2d", 0.5, 0, 0.5], ["O", "4e", 0.1827, 0.0294, 0.2752], ["O", "4e", 0.2816, 0.6951, 0.0496], ["O", "4e", 0.3689, 0.2333, 0.0537]], "relaxed_in": "r²SCAN", "starting_structure": "a calculated one from the Alexandria database"}, "values": {"static_permittivity": null, "electronic_permittivity": null, "ionic_permittivity": null, "refractive_index": null, "principal_refractive_indices": null, "birefringence": null, "reflectance_below_the_gap": null, "electronic_polarisability_Å3_per_formula_unit": null, "static_permittivity_tensor": null, "electronic_permittivity_tensor": null, "born_charges_e": null, "infrared_active_frequencies_cm-1": null, "permittivity_that_each_adds": null, "other_optical_frequencies_cm-1": null, "highest_polar_longitudinal_frequency_cm-1": null}, "ground_state": {"method": "r²SCAN", "program": "dft", "energy_above_hull_meV_per_atom": 41, "magnetic_order": "ferromagnetic"}, "notes_on_the_results": {"notes": ["No permittivity is given. In r²SCAN the gap is under 0.3 eV, so the crystal was relaxed again in PBEsol+U, with a U of 2.5 eV on Pt. These results are for that crystal, and the structure that is given is the one from which it began. The new cell is 1.8% smaller. In PBEsol+U the crystal has no gap, so it screens a steady field completely.", "The crystal has no gap in r²SCAN, and a separate run found one of 1.02 eV in HSE06. That gap is without spin–orbit coupling, which could narrow or close it.", "The remaining notes are on the crystal's structure and ground state.", "Spin–orbit coupling takes the ground state's largest spin moment from 0.35 to 0.21 μB."]}, "run_times": {"this_property": ["PBEsol+U single point, 12 runs (20 atoms, spin-polarised): from 12 s (24 k-points, light settings) to 24 s (36 k-points) on 4 vCPUs, summing to 3.1 min.", "PBEsol+U single point (20 atoms, 300 k-points, spin-polarised): 29 s on 16 vCPUs (AMD EPYC).", "PBEsol+U search for the lowest filling of the orbitals, 2 runs (20 atoms, 8 k-points, spin-polarised, light settings): 11 to 83 s each on 4 vCPUs.", "PBEsol+U relaxation (20 atoms, 140 k-points, spin-polarised, 6 steps): 33 s on 16 vCPUs (AMD EPYC).", "PBEsol+U single point with band energies, 3 runs (20 atoms, 300 k-points, spin-polarised): from 35 s (bands at 56 k-points) to 48 s (bands at 251 k-points) on 16 vCPUs (AMD EPYC), summing to 2.0 min.", "Together these used 67 vCPU-minutes."]}}